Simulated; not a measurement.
{"formula": "HfTiV4", "space_group": "F-43m", "property": "orbital make-up of the electronic states", "method": {"name": "r²SCAN, with Löwdin's projections of the states", "program": "our DFT code", "known_error": "In our tests on 61 crystals, our DFT code and VASP agreed within 0.05 eV on a centre and 1 point on a share nine times in ten, but another choice of orbitals often changes a share by 10 to 60% of itself, and typically moves a centre by 0.1 eV, or by 0.3 for an early metal's d and 0.7 for a metal's p."}, "notes": ["Our DFT code projects the states on free atoms' orbitals, made orthogonal by Löwdin's method, and our own script averages over energy, so counts and shares are approximate.", "A shell's centre is the mean energy of the middle 80% of its filled states, over all its element's atoms, and its marks are the means around their 10% and 90% points. Its count includes its share of the bonds, so a formally empty shell has one too.", "Energies are from the Fermi level, and states are counted down to −17 eV. A shell may have gaps between its marks, so its centre is a mean and needn't be a level. Weight in a distant band can pull a mark far out, and the centre too.", "Densities of states are of both spins, and are converged to about 5%, except beside narrow peaks and in dips. Those at the Fermi level are averaged over about 0.1 eV, so beside a steep edge they take in its tail.", "The rest of the states lies in shells that aren't named, such as most elements' outer s, or in no orbital, as between the atoms. Most metals' empty p shells aren't projected on, so their neighbours' counts and shares take in part of that weight.", "These states are calculated without spin–orbit coupling, which would split Hf 5d.", "The remaining notes are on the crystal's structure and ground state.", "r²SCAN can give a metal moments that are too large, or that the real one lacks, and can choose the wrong order."], "caution": "The crystal's structure or ground state is in some doubt; see the notes after the results.", "values": {"filled_shells": {"Hf 5d": {"electrons_per_atom": 3.2, "centre_eV": -1.31, "lower_mark_eV": -3.0, "upper_mark_eV": -0.2}, "Ti 3d": {"electrons_per_atom": 2.8, "centre_eV": -0.85, "lower_mark_eV": -2.7, "upper_mark_eV": -0.1}, "V 3d": {"electrons_per_atom": 4.0, "centre_eV": -1.28, "lower_mark_eV": -2.8, "upper_mark_eV": -0.3}}, "states_at_the_fermi_level_per_eV_per_atom": 1.32, "mean_states_per_eV_per_atom_in_ranges_from_the_fermi_level": {"−1.5 to 0 eV": 1.77, "−0.3 to 0 eV": 1.88, "0 to 0.3 eV": 1.12, "0 to 1.5 eV": 0.86}, "shares_at_the_fermi_level_percent": {"V 3d": 47, "Ti 3d": 25, "Hf 5d": 13, "the rest": 14}, "states_at_the_fermi_level_per_eV_per_atom_of_its_element": {"Hf 5d": 1.02, "Ti 3d": 2.01, "V 3d": 0.94}}, "structure": {"cell": {"a": 7.276}, "sites": [["Hf", "4a", 0, 0, 0], ["Ti", "4c", 0.25, 0.25, 0.25], ["V", "16e", 0.6253, 0.6253, 0.6253]], "relaxed_in": "r²SCAN", "starting_structure": "a calculated one from the Alexandria database"}, "ground_state": {"method": "r²SCAN", "program": "our DFT code", "energy_above_hull_meV_per_atom": 82, "magnetic_order": "antiferromagnetic", "kind_of_order_is_decided_in_this_method": false}, "notes_on_the_results": {"notes": ["Within 1.5 eV of the Fermi level the density of states, per eV and atom and averaged over about 0.1 eV, is highest (2.37) at −0.45 eV. It stays above half of that from −1.53 to +0.08 eV, which reaches beyond those 1.5 eV. Within 1.5 eV of the Fermi level it is lowest (0.39) at +0.60 eV.", "The remaining notes are on the crystal's structure and ground state.", "The magnetic order is undecided, since the lowest states are too close to rank with confidence.", "In its magnetic order, a distortion strains the crystal by up to 1.1% and shifts atoms by up to 0.03 Å, which is averaged out in the structure that is given."]}, "run_times": {"this_property": ["Our DFT code, r²SCAN single point with density of states (12 atoms, 8×8×8 k-mesh, 15×15×15 k-mesh for the density of states, spin-polarised): 2.5 min on 16 vCPUs (Intel Xeon)."]}}